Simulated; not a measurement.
{"formula": "SrCaCu(PO4)2", "space_group": "P-1", "property": "orbital make-up of the electronic states", "method": {"name": "r²SCAN+U (U = 3 eV on Cu), with Löwdin's projections of the states", "program": "our DFT code", "known_error": "In our tests on eleven compounds of Cr to Ni, VASP's U, which acts on other orbitals than our DFT code's, gave the d states 1 to 9 points more of the valence edge, in one made the lowest empty state another band's, and moved the d states' centre up by up to 0.4 eV and the anion's p down by up to 0.6 in the five where those were compared, while another choice of orbitals often changes a share by 10 to 60% of itself."}, "notes": ["Our DFT code projects the states on free atoms' orbitals, made orthogonal by Löwdin's method, and our own script averages over energy, so counts and shares are approximate.", "A shell's centre is the mean energy of the middle 80% of its filled states, over all its element's atoms, and its marks are the means around their 10% and 90% points. Its count includes its share of the bonds, so a formally empty shell has one too.", "What a shell has below the lowest energy that is counted, as in the 2s bands of N, O and F, is left out, so its count can be short.", "Energies are from the valence-band top, and states are counted down to −12 eV. A shell may have gaps between its marks, so its centre is a mean and needn't be a level. Weight in a distant band can pull a mark far out, and the centre too.", "The U lowers the filled states of the shell that it acts on and raises the empty ones, so these figures depend on its size.", "The shares of the highest filled and the lowest empty state are means over any states that are degenerate with them. Those within 0.3 eV can differ, since a flatter band nearby can outweigh that state.", "The rest of the states lies in shells that aren't named, such as most elements' outer s, or in no orbital, as between the atoms. Most metals' empty p shells aren't projected on, so their neighbours' counts and shares take in part of that weight.", "The empty d shells of Sr and Ca are projected on for the shares, and not for the counts.", "The d shells of Sr and Ca are wide enough to take in part of the neighbours' states, so their weight in the filled states can be too high.", "The remaining notes are on the crystal's structure and ground state.", "In our tests on ten oxides and oxychlorides of divalent Cu, the gap in r²SCAN with a U missed measured ones by 0.4 eV on average, and was from 1.0 too narrow to 0.4 too wide.", "r²SCAN+U can choose the wrong magnetic order, or give one to a crystal that really has none."], "caution": "The crystal's structure or ground state is in some doubt; see the notes after the results.", "values": {"filled_shells": {"Cu 3d": {"electrons_per_atom": 9.2, "centre_eV": -3.16, "lower_mark_eV": -5.3, "upper_mark_eV": -1.3}, "P 3p": {"electrons_per_atom": 1.0, "centre_eV": -4.82, "lower_mark_eV": -5.9, "upper_mark_eV": -2.5}, "O 2p": {"electrons_per_atom": 5.1, "centre_eV": -2.58, "lower_mark_eV": -5.9, "upper_mark_eV": -0.4}}, "shares_within_0.3_eV_of_the_valence_band_top_percent": {"O 2p": 90, "Cu 3d": 7, "Sr 4d": 1, "Ca 3d": 1, "the rest": 2}, "shares_within_0.3_eV_of_the_conduction_band_bottom_percent": {"Cu 3d": 68, "O 2p": 24, "P 3p": 1, "the rest": 6}, "shares_of_the_highest_filled_state_percent": {"O 2p": 85, "Cu 3d": 11, "Ca 3d": 1, "Sr 4d": 1, "the rest": 2}, "shares_of_the_lowest_empty_state_percent": {"Cu 3d": 69, "O 2p": 23, "P 3p": 1, "Ca 3d": 1, "the rest": 6}}, "structure": {"cell": {"a": 5.824, "b": 6.789, "c": 9.141, "alpha": 108.24, "beta": 103.16, "gamma": 98.28}, "sites": [["Sr", "2i", 0.2105, 0.1927, 0.4272], ["Ca", "2i", 0.519, 0.4204, 0.1678], ["Cu", "2i", 0.1482, 0.8435, 0.042], ["P", "2i", 0.1199, 0.5848, 0.2703], ["P", "2i", 0.3481, 0.0315, 0.7939], ["O", "2i", 0.0973, 0.4036, 0.1085], ["O", "2i", 0.0934, 0.457, 0.6636], ["O", "2i", 0.1515, 0.9314, 0.8567], ["O", "2i", 0.1353, 0.7968, 0.2408], ["O", "2i", 0.2358, 0.9957, 0.6185], ["O", "2i", 0.3613, 0.5799, 0.3819], ["O", "2i", 0.4364, 0.0835, 0.1865], ["O", "2i", 0.456, 0.2688, 0.8985]], "relaxed_in": "r²SCAN+U (U = 3 eV on Cu)", "starting_structure": "a calculated one from the Materials Project"}, "ground_state": {"method": "r²SCAN+U", "program": "our DFT code", "energy_above_hull_meV_per_atom": 21, "magnetic_order": "antiferromagnetic"}, "notes_on_the_results": {"notes": ["The remaining notes are on the crystal's structure and ground state.", "The electrons with a U may settle in several states, and this is the lowest that a search found in this cell."]}, "run_times": {"this_property": ["Our DFT code, r²SCAN+U single point with density of states, 2 runs (26 atoms, 60 k-points, 630-point k-mesh for the density of states, spin-polarised): 9.3 to 16 min each on 16 vCPUs (AMD EPYC).", "Of these, the runs added for the analysis of the shells (methods run: r²SCAN+U) used 2.5 vCPU-hours.", "Of these, the runs added for the analysis of the band edges (methods run: r²SCAN+U) used 4.4 vCPU-hours.", "A calculation may also rest on runs that weren't added for it."]}}